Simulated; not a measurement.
{"formula": "K3Fe2O4", "space_group": "Fdd2", "property": "surface energy and band edges", "of": {"face": "(0 1 0)", "termination": "O, with O at 0.59 Å and K3Fe2 at 1.36 Å beneath it as cut"}, "method": {"name": "r²SCAN+U (U = 2.5 eV on Fe) on a slab", "program": "dft"}, "notes": ["The cut parts a slightly buckled plane of atoms, and a face that ends in the whole plane can have very different values.", "The cut breaks 16.0 K–O (2.65 to 2.81 Å) and 4.0 Fe–O (2.06 Å) bonds per nm², for the two new faces together.", "In the slab, the orbitals that have a U started from the crystal's own filling. The free atoms were slightly shaken. The outer ions' other fillings weren't searched, and one may lie lower.", "The slab is bare and stoichiometric. A learned potential (PET-OMat) chose its cut and starting positions, from which r²SCAN+U relaxed it, with its middle held.", "The remaining notes are on the crystal's structure and ground state.", "In our tests on oxides, the gap in r²SCAN with a U missed measured ones by 0.5 eV on average, and was about as often too wide as too narrow.", "r²SCAN+U can choose the wrong magnetic order, or give one to a crystal that really has none.", "With a U, an order of the d orbitals can distort a crystal far more than it really does."], "caution": "Some of these results are doubtful; see the notes after them.", "values": {"surface_energy_J_per_m2": null, "ionisation_energy_eV": null, "electron_affinity_eV": null}, "structure": {"cell": {"a": 5.985, "b": 11.438, "c": 16.758}, "sites": [["K", "8a", 0, 0, 0], ["K", "8a", 0, 0, 0.218], ["K", "8a", 0, 0, 0.606], ["Fe", "8a", 0, 0, 0.414], ["Fe", "8a", 0, 0, 0.8001], ["O", "16b", 0.0159, 0.1825, 0.1121], ["O", "16b", 0.1201, 0.1188, 0.7343]], "relaxed_in": "r²SCAN+U (U = 2.5 eV on Fe)", "starting_structure": "a measured one from the Crystallography Open Database", "slab": {"atoms": 36, "thickness_A": 11.4, "surface_cell": {"a": 5.98, "b": 8.9, "gamma": 70.3}}}, "ground_state": {"method": "r²SCAN+U", "program": "dft", "energy_above_hull_meV_per_atom": 36, "magnetic_order": "ferrimagnetic"}, "notes_on_the_results": {"notes": ["Those differ slightly, which adds to the error of any difference between the runs, and can by itself fail a check.", "The slab, or the cell that it's set against, may not have kept the crystal's state of spins and orbitals, since the slab has under a quarter of that cell's gap. So its figures are unreliable, and none is given as a value.", "The remaining notes are on the crystal's structure and ground state.", "The crystal's relaxation began in space group Fddd with 18 atoms in the primitive cell, and didn't keep that symmetry.", "The lowest calculated mixture of competing phases rests on the fitted energy of Fe, with which that metal's compounds are usually off by 0.1 eV for each of its atoms, and seldom by over 0.3. Alloys and other metal-rich compounds of Fe are left out in r²SCAN+U, and one of them might lower the mixture."], "on_the_method": {"known_error": "None applies, since it gives no value."}}, "run_times": {"this_property": ["The learned potential PET-OMat, first guess at the structure, which DFT may not use (18 atoms): 8 s on 4 vCPUs (Intel Xeon).", "The learned potential PET-OMat, screening and relaxations of candidate slabs, 4 runs: from 1.8 min (at most 96 atoms, 1 face) to 6.8 min (at most 96 atoms, 14 faces) on 16 vCPUs (AMD EPYC), summing to 16 min.", "r²SCAN+U single point, with its SCF unconverged, 4 runs (spin-polarised, cell with vacuum): from 27 min (72 atoms, 12 k-points) to 78 min (90 atoms, 8 k-points) on 16 vCPUs, summing to 3.2 h.", "r²SCAN+U single point (72 atoms, 12 k-points, spin-polarised, cell with vacuum): 86 min on 32 vCPUs (Intel Xeon).", "r²SCAN+U single point, 2 runs (spin-polarised, cell with vacuum): 3.2 min (36 atoms, 20 k-points) and 25 min (90 atoms, 8 k-points) on 16 vCPUs.", "r²SCAN+U single point, 3 runs (18 atoms, spin-polarised): from 53 s (48 k-points) to 76 s (60 k-points) on 4 vCPUs (Intel Xeon), summing to 3.4 min.", "r²SCAN+U single point, 6 runs (spin-polarised): from 27 s (18 atoms, 120 k-points) to 44 min (72 atoms, 63 k-points, cell with vacuum) on 16 vCPUs, summing to 64 min.", "r²SCAN+U single point (72 atoms, 63 k-points, spin-polarised, cell with vacuum): 12 min on 32 vCPUs (AMD EPYC).", "r²SCAN+U relaxation in a fixed cell, 3 runs (spin-polarised): from 47 s (18 atoms, 60 k-points, 8 steps) to 3.9 min (54 atoms, 6 k-points, cell with vacuum, 9 steps) on 16 vCPUs, summing to 6.0 min.", "r²SCAN+U single point, out of memory, 2 runs (90 atoms, 8 k-points, spin-polarised, cell with vacuum): 6 s each on 16 vCPUs (AMD EPYC).", "r²SCAN+U single point, unfinished (90 atoms, 60 k-points, spin-polarised, cell with vacuum): 34 min on 32 vCPUs (Intel Xeon).", "r²SCAN+U relaxation in a fixed cell (36 atoms, 6 k-points, spin-polarised, cell with vacuum, 7 steps): 12 min on 16 vCPUs (Intel Xeon).", "r²SCAN+U single point with band energies (18 atoms, 24 k-points, bands at 1 k-point, spin-polarised): 26 s on 4 vCPUs (Intel Xeon).", "HSE06 single point with band energies (18 atoms, 24 k-points, bands at 1 k-point, spin-polarised): 87 s on 16 vCPUs (AMD EPYC).", "Together these used 155 vCPU-hours.", "These runs were for 5 cuts of its faces together."]}}